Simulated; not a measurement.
{"formula": "RbNp2Cl8", "space_group": "P-1", "property": "band gap", "method": {"name": "HSE06, without phonons or spin–orbit coupling", "program": "dft", "known_error": "We have no test on such magnets, and in our tests on four magnetic dioxides of actinides HSE06 missed the measured gap by 0.3 eV on average."}, "notes": ["The least direct gap is taken within one spin.", "HSE06 with spin–orbit coupling isn't set up here for magnets.", "Spin–orbit coupling, which is left out, splits a partly filled f shell, and may change this gap markedly.", "Coordinates of k are in the reciprocal axes of the conventional cell.", "The remaining notes are on the crystal's structure and ground state.", "A partly filled 5f shell has several states in r²SCAN, and a calculation can end in one that is up to 0.1 eV per atom above the lowest, with another gap and another ranking of the magnetic orders. An order of the 5f electrons can distort a crystal far more here than it really does: in our tests it strained a cubic one by 3.5%.", "The ground state's moments on neptunium are the spins alone, without the orbital moments that spin–orbit coupling brings. The real moments on neptunium, and their order, may be quite different, or they may vanish.", "r²SCAN+rVV10 can give a metal moments that are too large, or that the real one lacks, and can choose the wrong order."], "caution": "Some of these results are doubtful; see the notes after them.", "structure": {"cell": {"a": 5.418, "b": 7.353, "c": 7.81, "alpha": 112.3, "beta": 94.59, "gamma": 96.59}, "sites": [["Rb", "1a", 0, 0, 0], ["Np", "2i", 0.491, 0.674, 0.3171], ["Cl", "2i", 0.0053, 0.7083, 0.2305], ["Cl", "2i", 0.2194, 0.3857, 0.409], ["Cl", "2i", 0.3721, 0.9373, 0.6519], ["Cl", "2i", 0.4589, 0.6905, 0.9516]], "relaxed_in": "r²SCAN+rVV10", "starting_structure": "a calculated one from the Open Quantum Materials Database"}, "values": {"band_gap_eV": 0.47, "gap_type": "indirect", "valence_top_at": "zone-boundary point k = (0.5, −0.5, 0)", "conduction_bottom_at": "zone-boundary point k = (0, 0.5, −0.5)", "least_direct_gap_eV": 0.5, "least_direct_gap_at": "zone-boundary point k = (0, 0.5, 0)", "band_gap_with_spin_orbit_eV": null}, "ground_state": {"method": "r²SCAN+rVV10", "program": "dft", "energy_above_hull_meV_per_atom": 1, "band_gap_eV": 0.0, "band_gap_with_spin_orbit_eV": 0.0, "magnetic_order": "ferromagnetic", "kind_of_order_is_decided_in_this_method": false}, "notes_on_the_results": {"notes": ["Both edges belong to the majority spin.", "HSE06's state is the lower of two that were found with the d or f orbitals filled differently, by 2 meV per atom.", "The remaining notes are on the crystal's structure and ground state.", "The crystal's relaxation began in space group C2/m with 11 atoms in the primitive cell, and didn't keep that symmetry.", "The magnetic order is undecided, since the lowest states are too close to rank with confidence.", "The ground state's Fermi level lies about 0.2 eV above a gap of about 0.3 eV, with 1 electron between them for every 11 atoms, and about 0.2 eV below a gap of about 1.1 eV, with 1 hole between them for every 11 atoms. r²SCAN puts the filled 5f levels of neptunium too high and the empty ones too low, which can close a gap, and then makes its magnetic order unreliable. Such salts are usually insulators, so the real crystal may well have a gap."]}, "run_times": {"this_property": ["HSE06 single point with band energies, 3 runs (11 atoms, 60 k-points, spin-polarised): from 21 min (bands at 12 k-points) to 38 min (bands at 7 k-points) on 16 vCPUs (Intel Xeon), summing to 83 min.", "PBEsol+U single point, 2 runs (11 atoms, 12 k-points, spin-polarised): 17 to 58 s each on 4 vCPUs (Intel Xeon).", "PBEsol+U search for the lowest filling of the orbitals (11 atoms, 12 k-points, spin-polarised, light settings): 4.3 min on 4 vCPUs (Intel Xeon).", "Together these used 23 vCPU-hours."]}}